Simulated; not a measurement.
{"fragment": "HCN", "formula": "CHN", "face": "D0₂₃-ZrAl₃(110)", "about": "Part of a network of reactions for the thermal atomic layer deposition of ZrAl3 on itself. The slab was cut from the crystal at rev-vdW-DF2's lattice (a = 4.007, c = 17.296 Å), and is 8.6 Å thick, with its lowest 57% of atoms held and Al outermost. In rev-vdW-DF2 it had the lowest surface energy of 26 endings of 5 low-index faces that aren't polar, each in its smallest cell, at chemical potentials midway between those of the film's equilibria with its two neighbouring solids. In rev-vdW-DF2's tests of this slab with Cl, CO and an adatom, a finer k-mesh than the energies' moved an energy of adsorption by up to 0.03 eV (1.9%), a wider cell (where the site was the same) by 0.01 eV (0.7%), and more held layers by 0.05 eV (3.6%), where the percentages are of those energies' mean size. The film is taken to be this form of the crystal, though it may grow in another, or be amorphous.", "method": "Plane-wave PAW DFT. rev-vdW-DF2 made the structures and vibrations, from starts that learned potentials proposed, and r²SCAN+rVV10, optB88-vdW and RPBE are single points on those structures. optB88-vdW is close kin to rev-vdW-DF2, so their agreement shows little, and RPBE has no dispersion, so it binds large fragments too weakly. A star marks what is adsorbed. Each fragment is alone in its cell on a clean face, where a film that grows is crowded and rough. Energies are electronic, with no zero-point energy unless they say so. The slab is Al66Zr18, with its lowest 48 atoms held, in a cell of 1.47 nm² by 22.5 Å, with a dipole correction. Its k-mesh is 2×2 shifted for structures and 3×3 shifted for energies, which are extrapolated from a Gaussian smearing of 0.2 eV. Each energy had a search for lower electronic states. rev-vdW-DF2's also tested for a magnet, and the other methods have spin only where it found one. Free molecules and solids were relaxed in rev-vdW-DF2 too, in cells and meshes of their own, and each method has one cutoff for them and the slab. Atoms count as bonded within 1.22 times the sum of their covalent radii plus 0.1 Å, and hollows of different stacking aren't told apart. Wavenumbers are with the slab held still, so by the reduced mass the stretch of a bond to one of its atoms is too low, by up to about half where that atom is much the lighter.", "search": "The learned potential PET-MAD relaxed 40 starts, which were made by docking it at random sites. It then tried 16 changes to the lowest. Another learned potential relaxed 96 more starts. DFT relaxed 5 of the proposed structures.", "known_errors": ["Against 9 binding energies of H, O and small molecules on Ru, Rh and Ir, derived from measurements, the mean absolute error was 0.33 eV (29% of the mean size) in rev-vdW-DF2, 0.49 (43%) in r²SCAN+rVV10, 0.33 (29%) in optB88-vdW and 0.29 (25%) in RPBE. In rev-vdW-DF2, all of them were too strong. RPBE's error is mostly that of NH₃ and two alkanes, which it binds too weakly or not at all. In rev-vdW-DF2, 7 differences between them of over 0.2 eV (0.61 on average) were 25% off, and 100% had the right sign. So rev-vdW-DF2 missed our pass mark (0.2 eV and 25%, with differences under 50% off and 85% right in sign). Trends between faces are barely tested. No measured case had a halogen, a precursor or a large ligand, or was on Mo or a compound.", "A random 75 early fragments were searched again, about three times as hard and from another seed. In rev-vdW-DF2 that found a state over 0.1 eV lower (3% of a mean formation energy) in 6 of them, by at most 0.8 eV. The larger ones among them had had about 50 to 65 starts on PET-MAD, where later ones have 112."], "adsorption_energy_eV": {"reaction": "HCN(g) → HCN*", "rev-vdW-DF2": -1.88, "r²SCAN+rVV10": -1.89, "optB88-vdW": -1.86, "RPBE": -1.12, "range": "0.77 eV, 46% of their mean size (0.03 eV without RPBE)", "signs": "agree"}, "formation_energy_eV": {"reaction": "CH4(g) + NH3(g) → HCN* + 3 H2(g)", "rev-vdW-DF2": 1.34, "r²SCAN+rVV10": 1.69, "optB88-vdW": 1.24, "RPBE": 2.08, "range": "0.84 eV, 53% of their mean size (0.45 eV without RPBE)", "signs": "agree"}, "desorption": {"about": "Whole, by detailed balance with an ideal gas, assuming that every collision sticks with no barrier, on 15 sites a nm². It may react sooner. The adsorbate's atoms vibrate harmonically on a rigid slab, with imaginary modes and those under 50 cm⁻¹ raised to that, which understates the entropy of what is loosely bound.", "°C": [200, 300, 400], "rev-vdW-DF2_zero_point_change_on_adsorbing_eV": 0.04, "free_energy_of_adsorption_at_10_Pa_eV": {"rev-vdW-DF2": [-0.64, -0.38, -0.12], "r²SCAN+rVV10": [-0.66, -0.4, -0.14], "optB88-vdW": [-0.62, -0.36, -0.1], "RPBE": [0.12, 0.38, 0.64]}, "log10_rate_constant_per_s": {"rev-vdW-DF2": [-2.6, 0.8, 3.2], "r²SCAN+rVV10": [-2.8, 0.7, 3.1], "optB88-vdW": [-2.4, 1.0, 3.4], "RPBE": [5.5, 7.5, 8.9], "range": [8.3, 6.8, 5.8], "range_without_RPBE": [0.4, 0.3, 0.3]}}, "in_rev-vdW-DF2": {"bonded": "C to 2 Al and 1 Zr; N to 2 Al and 1 Zr", "bonds_to_the_slab_Å": {"C1–Al(s)": [2.1, 2.5], "C1–Zr(s)": [2.37], "N3–Al(s)": [1.92, 1.96], "N3–Zr(s)": [2.33]}, "own_bonds_Å": {"C1–H2": 1.11, "C1–N3": 1.42}, "bader_charge_e": -2.43, "bader_charges_e": {"C1": -0.66, "H2": -0.0, "N3": -1.76}, "work_function_eV": {"clean": 4.21, "with_it": 4.25}, "d_band_centre_of_the_bonded_atoms_when_clean_eV": 1.24, "largest_move_of_a_slab_atom_Å": 0.36, "wavenumbers_cm-1": "279 368 385 465 529 586 936 1128 2818", "poses_and_their_eV_above_it_on_the_structures_mesh": [["C to 1 Al and 1 Zr; N to 2 Al and 1 Zr", -0.02], ["C to 2 Al and 1 Zr; N to 2 Al and 1 Zr", 0.0], ["C to 1 Al and 1 Zr; N to 2 Al and 1 Zr", 0.1], ["C to 2 Al and 1 Zr; N to 2 Al and 1 Zr", 0.12], ["C to 3 Al and 1 Zr; N to 2 Al and 1 Zr", 0.4]], "structure_Å": "C1 0.00 0.00 0.82; H2 0.68 0.27 1.65; N3 -0.95 1.01 0.49; Zr(s) -0.07 0.28 -1.53; Al(s) 2.36 -0.11 -0.02; Al(s) 0.21 -2.00 0.22; Al(s) -2.71 0.66 -0.21; Al(s) -0.57 2.82 -0.16"}, "run_times": ["a search for a fragment's poses with the learned potential PET-MAD (87 atoms): 182 s on 16 vCPUs (Intel Xeon).", "relaxations with a learned potential, and not DFT (87 atoms): 5 s on one shared H100.", "rev-vdW-DF2 relaxation of a slab, 6 runs (84 to 87 atoms): 34 to 246 s each on 16 vCPUs (AMD EPYC, Intel Xeon).", "rev-vdW-DF2 single point on a slab, with a search for lower electronic states, 4 runs (84 to 87 atoms): 20 to 526 s each on 16 vCPUs (AMD EPYC, Intel Xeon).", "r²SCAN+rVV10 single point on a slab, with a search for lower electronic states, 2 runs (84 to 87 atoms): 74 to 79 s each on 16 vCPUs (AMD EPYC).", "optB88-vdW single point on a slab, with a search for lower electronic states, 2 runs (84 to 87 atoms): 95 to 158 s each on 16 vCPUs (Intel Xeon).", "RPBE single point on a slab, with a search for lower electronic states, 2 runs (84 to 87 atoms): 25 to 34 s each on 16 vCPUs (AMD EPYC).", "rev-vdW-DF2 force constants of an adsorbate by finite differences in the DFT code (87 atoms): 360 s on 16 vCPUs (Intel Xeon)."]}